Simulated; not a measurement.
{"formula": "Zn4Si2O7(OH)2·H2O", "space_group": "Imm2", "property": "lattice thermal conductivity", "of": {"temperature_K": 300}, "method": {"name": "harmonic phonons by finite displacements in r²SCAN", "program": "Our DFT code for the forces and phonopy 4.13 for the interpolation, with our own scripts for the force constants and sums", "known_error": "In our tests of r²SCAN, 11 of 136 crystals with a measured structure had an imaginary mode, and in 7 crystals whose lowest mode was at 20i to 73i cm⁻¹, VASP's lay within 9 cm⁻¹ of it."}, "notes": ["Wavevectors q are in the reciprocal axes of the conventional cell.", "The remaining notes are on the crystal's structure and ground state.", "The gap in r²SCAN is typically 20 to 30% too narrow, by our tests."], "caution": "Some of these results are doubtful; see the notes after them.", "values": {"conductivity_W_per_m_K": null}, "structure": {"cell": {"a": 8.423, "b": 10.719, "c": 5.089}, "sites": [["Zn", "8e", 0.2029, 0.1623, 0], ["H", "4c", 0.3778, 0, 0.1736], ["H", "4c", 0.411, 0, 0.6481], ["Si", "4d", 0, 0.1465, 0.507], ["O", "2a", 0, 0, 0.5937], ["O", "2b", 0, 0.5, 0.0269], ["O", "4c", 0.3042, 0, 0.0276], ["O", "4d", 0, 0.165, 0.191], ["O", "8e", 0.1599, 0.2061, 0.6343]], "relaxed_in": "r²SCAN", "starting_structure": "a measured one from the Crystallography Open Database"}, "ground_state": {"method": "r²SCAN", "program": "our DFT code", "energy_above_hull_meV_per_atom": 14, "magnetic_order": "none"}, "notes_on_the_results": {"notes": ["No conductivity was calculated, since the Boltzmann equation needs every phonon to be real.", "There are imaginary modes at 2 of the 5 wavevectors that were calculated. The lowest calculated mode is 96i cm⁻¹ at q = (0, 1/2, 1/2). It has 69% of its kinetic energy on O and 26% on H. H moves furthest. So the crystal would distort at 0 K, unless zero-point motion prevents it. Heat can make such a structure stable, which harmonic phonons can't show."]}, "run_times": {"this_property": ["Our DFT code, r²SCAN single point, 37 runs (20 atoms, 64 k-points): 15 to 25 s each on 4 vCPUs (AMD EPYC), summing to 12 min.", "Our DFT code, r²SCAN single point, 115 runs (40 atoms, 32 k-points): 8 to 17 s each on 16 vCPUs, summing to 25 min.", "Our DFT code, r²SCAN DFPT permittivity and Born charges with their ground state (20 atoms, 45 k-points, further k-points of its own for the field's response): 13 s on 16 vCPUs (AMD EPYC).", "phonopy, phonon spectrum and thermal properties from given force constants (20 atoms): 6 s on 4 vCPUs (AMD EPYC).", "phonopy, phonon density of states from given force constants (20 atoms): 4 s on 4 vCPUs (AMD EPYC).", "Together these used 7.5 vCPU-hours."]}}